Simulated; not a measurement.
{"formula": "Ca2CuZn4Si3", "space_group": "P-4m2", "property": "optical response and colour of a metal", "method": {"name": "r²SCAN", "program": "dft", "known_error": "In our tests on 21 metals, its reflectance near 633 nm missed the measured one by 4 percentage points in the median, but by 19 to 28 in copper, TiN and AuAl₂, and in an earlier test by 38 in VN."}, "notes": ["The spectrum is that of independent particles, without local fields or spin–orbit coupling. The free electrons' damping isn't calculated, but taken as 0.1 eV. The transitions between bands are smeared by 0.1 eV, and their lifetimes, which would smooth peaks and dips, are left out.", "A reflectance is a flat surface's at normal incidence, and the colour is that of its mirror reflection in daylight. They and ε are means over polarisations. The film is free-standing and has that mean ε, and the sunlight is AM1.5G. The sphere is far smaller than the wavelength, and a value for a range is a mean over photon energy. The dip is the lowest clear local minimum from 390 to 750 nm, and its place is only rough.", "The lowest plasmon is taken as the first energy at which ε₁ rises through zero with an ε₂ under 2, or under 5 if that zero is sharp. The strongest peak of energy loss can lie far higher. Over 8 eV ε₁ often grazes zero, so the plasmon can be many eV wide, and another zero could have counted. Its energy hasn't been tested against measurement."], "structure": {"cell": {"a": 4.047, "c": 10.62}, "sites": [["Ca", "2g", 0, 0.5, 0.2481], ["Cu", "1a", 0, 0, 0], ["Zn", "1c", 0.5, 0.5, 0.5], ["Zn", "1d", 0, 0, 0.5], ["Zn", "2g", 0, 0.5, 0.8662], ["Si", "1b", 0.5, 0.5, 0], ["Si", "2g", 0, 0.5, 0.6392]], "relaxed_in": "r²SCAN", "starting_structure": "a calculated one from the Alexandria database"}, "values": {"unscreened_plasma_energy_of_free_electrons_eV": 4.54, "least_unscreened_plasma_energy_over_polarisations_eV": 2.68, "polarisation_of_plasmon_and_onset": "across c", "lowest_plasmon_eV": 14.03, "interband_onset_eV": null, "reflectance_percent": {"450 nm": 50, "550 nm": 48, "633 nm": 41, "650 nm": 40}, "permittivity_at_633_nm": {"ε1": 8.6, "ε2": 14}, "dip_in_reflectance": {"wavelength_nm": 680, "reflectance_percent": 39}, "interband_ε2": {"0.5 eV": 20, "0.75 eV": 17, "1 eV": 20, "1.25 eV": 16, "1.5 eV": 16, "2 eV": 14, "3 eV": 19, "5 eV": 8.3}, "colour_CIELAB": {"L*": 74, "a*": -2, "b*": -4, "C*": 4}, "sunlight_absorbed_by_an_opaque_piece_percent": 47, "daylight_through_a_10_nm_film_percent": 25, "width_of_hyperbolic_range_eV": 0.15, "absorption_of_a_small_sphere_in_water_um2_per_um3": {"400 to 700 nm": 11, "700 to 1350 nm": 8.5}, "mean_interband_ε2_from_800_to_2500_nm": 18}, "ground_state": {"method": "r²SCAN", "program": "dft", "energy_above_hull_meV_per_atom": 61, "magnetic_order": "none"}, "notes_on_the_results": {"notes": ["The free electrons' plasma energy is 4.54 eV (5.2 across c and 2.7 along c). The plasmon is given for light polarised across c, where the crystal conducts best. That polarisation's ε₁ first rises through zero at 1.57 eV, but with an ε₂ of 9.4 that is too damped to count as a plasmon. The lowest zero that is sharp, or has little loss, is the plasmon at 14.03 eV.", "Up to 8 eV, the mean ε₂ of the transitions between bands has a local peak of 19 at 3.2 eV. For light polarised across c, the ε₂ of the transitions between bands is already over 1 at 0.3 eV, the lowest energy that is looked at, so no onset is given. A clear window, in which it stays under 1 just above the plasmon, is looked for only where the plasmon lies under 5 eV.", "At 633 nm, by axis, ε is 9.6 + 9.2i across c and 6.7 + 23i along c. Depending on the polarisation, it reflects 36% across c and 52% along c, a contrast of 17 points by the unrounded values.", "Between 0.5 and 5 eV, a small sphere of it in water absorbs with its most prominent peak at 1.58 eV, where its cross-section for each volume is 12 μm² per μm³ and ε is 0.22 + 9.3i for the polarisation that absorbs most. By 5 eV that cross-section has risen further, to 63. The sphere's plasmon needs ε₁ near −3.5 and a small ε₂.", "From 0.65 eV to 0.80 eV the crystal is hyperbolic: ε₁ is negative for one polarisation and positive for another, and in both larger in size than ε₂. The loss matters least at 0.72 eV, where ε is −40 + 23i across c and 25 + 22i along c. Its lower end is set by the positive ε₁, and just beyond it ε is 20 + 20i along c. Its upper end is set by the positive ε₁, and just beyond it ε is 28 + 28i along c."]}, "run_times": {"this_property": ["r²SCAN single point with independent-particle optics (10 atoms, 324 k-points, 162-point k-mesh for the optics, 113 bands, k·p interpolation between the k-points): 72 s on 4 vCPUs (AMD EPYC)."]}}